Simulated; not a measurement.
{"formula": "Fe6BC", "space_group": "Pmc2_1", "property": "relaxed structure and formation energy", "method": {"name": "r²SCAN", "program": "dft", "known_error": "On magnetic metals in our tests, it missed measured formation enthalpies by 0.08 eV per atom and volumes by 2% on average. Its competing phases and elements may have used any of our builds. Put on one zero, their energies agreed within 0.13 meV per atom in nine of ten, but about one magnetic run in fifty ended in another state."}, "notes": ["A learned potential took the relaxation's first steps, and DFT finished it. No distortion of lower symmetry was looked for, except any that an order of spins or orbitals brings, so the crystal may be unstable against one.", "The hull is built from a list of measured and predicted phases of these elements, in the same method. Most of those were relaxed by a learned potential and then loosely by DFT, which in a few left the potential's cell as it was.", "In our tests the cohesive energies of 22 transition metals missed by 0.4 eV per atom on average, and a compound carries its elements' errors in proportion.", "The states at the Fermi level are averaged over about 0.1 eV.", "A label such as Fe1 counts that element's sites, in the structure's order.", "Our list of phases has no other structure of this formula, so none was compared.", "The relaxed crystal is itself among the listed phases, one from the Materials Project.", "r²SCAN puts the magnetic metals Cr, Fe and Co too low in energy beside many of their compounds, so one that has been made can seem unstable, most of all where that element is among its competing phases. In our tests, the formation energies of CoSb, Co₂P, Zr₂Co, HfCo₂, FeGe, FeSi and Cr₃Si lay about 0.1 to 0.2 eV per atom above measured ones, but those of Pt's alloys with Cr or Fe (CrPt₃, FePt, FePt₃ and Fe₃Pt) lay about as far below.", "r²SCAN can give a metal moments that are too large, or that the real one lacks, and can choose the wrong order."], "values": {"formation_energy_eV_per_atom": 0.006, "energy_above_hull_meV_per_atom": 97, "cohesive_energy_eV_per_atom": 5.22, "band_gap_eV": 0.0, "states_at_fermi_level_per_eV_per_atom": 0.54, "unenhanced_sommerfeld_coefficient_mJ_per_K2_per_mol_of_atoms": 1.26, "density_g_per_cm3": 7.63, "volume_Å3_per_atom": 9.73, "magnetic_order": "ferromagnetic", "kind_of_order_is_decided_in_this_method": true, "net_moment_μB_per_formula_unit": 14.13, "dimensions_of_bonding": 3, "is_polar": true, "nearest_neighbours_Å": {"Fe–C": 2.02, "Fe–B": 2.06}, "neighbours": {"Fe1": "3 B (1 at 2.12, 1 at 2.15 and 1 at 2.49 Å, the nearest two 132° apart) and 12 Fe at 2.51 to 2.93 Å", "Fe2": "3 C (1 at 2.02, 1 at 2.07 and 1 at 2.71 Å, the nearest two 142° apart) and 12 Fe at 2.45 to 2.81 Å", "Fe3": "2 B at 2.06 and 2.10 Å, 1 C at 2.23 Å and 11 Fe at 2.43 to 2.84 Å", "Fe4": "2 C at 2.05 Å (99° apart), 1 B at 2.32 Å and 11 Fe at 2.43 to 2.79 Å", "B": "9 Fe at 2.06 to 2.49 Å", "C": "9 Fe (8 at 2.02 to 2.23 and 1 at 2.71 Å)"}, "lowest_mixture_of_other_formulas": [{"formula": "Fe", "share_of_atoms": 0.5}, {"formula": "Fe2B", "space_group": "I4/mcm", "share_of_atoms": 0.375, "formation_energy_eV_per_atom": -0.243, "structure_is_from": "the Materials Project"}, {"formula": "C", "share_of_atoms": 0.125}], "energy_above_that_mixture_meV_per_atom": 97}, "structure": {"cell": {"a": 6.602, "b": 4.418, "c": 5.339}, "sites": [["Fe", "2a", 0, 0.137, 0], ["Fe", "2b", 0.5, 0.4005, 0.0521], ["Fe", "4c", 0.1974, 0.401, 0.3423], ["Fe", "4c", 0.3124, 0.0916, 0.6908], ["B", "2a", 0, 0.3231, 0.6333], ["C", "2b", 0.5, 0.1839, 0.395]], "relaxed_in": "r²SCAN", "before_relaxation": {"source": "a calculated one from the Materials Project", "space_group": "Pmc2_1", "cell": {"a": 6.66, "b": 4.449, "c": 5.212}, "sites": [["Fe", "2a", 0, 0.1183, 0], ["Fe", "2b", 0.5, 0.4075, 0.0583], ["Fe", "4c", 0.1935, 0.4046, 0.3438], ["Fe", "4c", 0.3148, 0.0879, 0.6977], ["B", "2a", 0, 0.3196, 0.6414], ["C", "2b", 0.5, 0.1853, 0.4003]]}}, "notes_on_the_results": {"notes": ["Through its 3 C, Fe2 shares edges with 2 Fe, and corners with 20 Fe (Fe–C–Fe 66 to 141°). Through its 1 C, Fe3 shares corners with 8 Fe (Fe–C–Fe 69 to 137°). Through its 2 C, Fe4 shares edges with 2 Fe, and corners with 12 Fe (Fe–C–Fe 66 to 141°). That count leaves out B.", "The formation energy is relative to ferromagnetic bcc Fe, α-rhombohedral B and graphite."]}, "run_times": {"relaxation_and_ground_state": ["The learned potential PET-OMat, first guess at the structure, which DFT may not use (16 atoms): 9 s on 4 vCPUs (Intel Xeon).", "r²SCAN single point, 11 runs: from 17 s (16 atoms, 300 k-points, light settings) to 7.4 min (32 atoms, 160 k-points, spin-polarised, light settings) on 4 vCPUs, summing to 24 min.", "r²SCAN single point, 30 runs (spin-polarised): from 13 s (16 atoms, 240 k-points, light settings) to 50 s (32 atoms, 280 k-points) on 16 vCPUs, summing to 13 min.", "r²SCAN single point (16 atoms, 300 k-points, spin-polarised, light settings): 4 s on one H100 GPU.", "r²SCAN relaxation, 4 runs (spin-polarised): from 38 s (16 atoms, 240 k-points, 8 steps) to 75 s (16 atoms, 240 k-points, 10 steps) on 16 vCPUs, summing to 3.5 min.", "r²SCAN single point with band energies (16 atoms, 560 k-points, bands at 256 k-points, spin-polarised): 77 s on 16 vCPUs (AMD EPYC).", "Together these used 6.2 vCPU-hours and 4 s of an H100."]}}